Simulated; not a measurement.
{"formula": "Ir3ZnGa2", "space_group": "P4/mmm", "property": "electric field gradients and quadrupole couplings", "method": {"name": "r²SCAN", "program": "dft", "known_error": "These runs use's own PAW data, which differ from the ground state's."}, "notes": ["The gradients are for atoms at rest. Vzz is the tensor's principal value of largest size. A coupling is the size of eQVzz/h, for the isotope's tabulated quadrupole moment Q (Stone, IAEA, INDC(NDS)-0833, 2021). A site's number counts its element's sites in the structure's order.", "Spin–orbit coupling is left out, which can move the gradients at and beside Ir. In our tests it moved some heavy elements' by next to nothing, and Bi's in Bi₂Se₃ by over half."], "caution": "Some of these results are doubtful; see the notes after them.", "structure": {"cell": {"a": 3.014, "c": 9.039}, "sites": [["Ir", "1a", 0, 0, 0], ["Ir", "2g", 0, 0, 0.3298], ["Zn", "1d", 0.5, 0.5, 0.5], ["Ga", "2h", 0.5, 0.5, 0.1711]], "relaxed_in": "r²SCAN", "starting_structure": "a calculated one from the Alexandria database"}, "values": {"sites": {"Ir1": {"Vzz_1e21_V_per_m2": -3.74, "asymmetry": 0.0, "Vzz_axis": "along c", "isotope": "191Ir", "quadrupole_coupling_size_MHz": 73.8, "highest_NQR_line_MHz": 36.9}, "Ir2": {"Vzz_1e21_V_per_m2": 1.23, "asymmetry": 0.0, "Vzz_axis": "along c", "isotope": "191Ir", "quadrupole_coupling_size_MHz": 24.3, "highest_NQR_line_MHz": 12.2}, "Zn": {"Vzz_1e21_V_per_m2": 0.88, "asymmetry": 0.0, "isotope": "67Zn", "quadrupole_coupling_size_MHz": 2.6, "highest_NQR_line_MHz": 0.781}, "Ga": {"Vzz_1e21_V_per_m2": -0.23, "asymmetry": 0.0, "isotope": "69Ga", "quadrupole_coupling_size_MHz": 0.951, "highest_NQR_line_MHz": 0.475}}}, "ground_state": {"method": "r²SCAN", "program": "dft", "energy_above_hull_meV_per_atom": 6, "magnetic_order": "none"}, "notes_on_the_results": {"notes": ["At Ir2, a coarser mesh of k-points changes the gradient by 11%.", "By Löwdin's projections in the DFT code, Ir1's d orbitals hold 8.14 electrons, and dxy + dx²−y² − (dxz + dyz)/2 − dz² is 0.00, with z along the axis of Vzz; Ir2's d orbitals hold 8.29 electrons, and dxy + dx²−y² − (dxz + dyz)/2 − dz² is −0.02, with z along the axis of Vzz. These counts move charge from anions to cations, so they compare only between sites with like neighbours, and to about 0.03 electron. A positive imbalance makes Vzz more positive, but uneven p orbitals, which aren't counted, often outweigh it.", "The gradient at Ir1 and Ir2 is less sure than the known error says.", "At Zn and Ga, a coarser mesh of k-points may change the gradient by up to a quarter, or by 0.04 × 10²¹ V/m² where it is small."]}, "run_times": {"this_property": ["r²SCAN single point with electric field gradients (6 atoms, 4,704 k-points): 23 s on 4 vCPUs (Intel Xeon).", "r²SCAN single point with electric field gradients on a coarser k-mesh as a check (6 atoms, 2,250 k-points): 20 s on 4 vCPUs (Intel Xeon).", "r²SCAN single point (6 atoms, 1,024 k-points): 19 s on 4 vCPUs (AMD EPYC).", "Together these used 4.1 vCPU-minutes."]}}